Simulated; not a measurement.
{"formula": "SrSO4", "space_group": "Pnma", "property": "the elastic constants, and the bulk, shear and Young's moduli", "method": {"name": "small strains, starting from the crystal as relaxed in vdW-DF-cx", "program": "VASP 6.6.1", "run_in": "vdW-DF-cx", "as_run": ["VASP strained the relaxed crystal, in vdW-DF-cx."], "in_general": "The cell is strained slightly along each independent direction, its atoms are relaxed, and the elastic constants are read from the stresses, in the ground state's own method and magnetic order. The moduli are Hill's means for a dense polycrystal at 0 K. They say how a perfect crystal gives at first, and nothing of when it yields or breaks. Our DFT code, VASP or ABINIT gives the forces and stresses, and our own scripts fit the constants to them. Outside our DFT code they also relax the atoms, and they correct VASP's stress for its cutoff."}, "notes": ["VASP strained the relaxed crystal, in vdW-DF-cx."], "caution": "Some of these results are doubtful; see the notes after them.", "structure": {"cell": {"a": 8.349, "b": 5.336, "c": 6.874}, "sites": [["Sr", "4c", 0.1836, 0.25, 0.158], ["S", "4c", 0.0635, 0.25, 0.6843], ["O", "4c", 0.1983, 0.25, 0.5424], ["O", "4c", 0.4054, 0.25, 0.9113], ["O", "8d", 0.0783, 0.0226, 0.812]], "relaxed_in": "vdW-DF-cx", "starting_structure": "a measured one from the Crystallography Open Database"}, "values": {"bulk_modulus_in_GPa": null, "shear_modulus_in_GPa": null, "Young's_modulus_in_GPa": null}, "notes_on_the_results": {"notes": ["Stiffness: a strain of about 1% moves atoms by up to 0.18 Å, too far for the stresses to be taken as linear in it, so there are no reliable elastic constants. The crystal is very soft along that motion, or unstable. Atoms of the site O2 move furthest, one of them roughly along [02−1], under the strain ε₁ = +1%, ε₄ = +1.5% (x along a and y in the plane of a and b).", "A linear fit to the stresses all the same gives, in GPa, C₁₁ = 110, C₁₂ = 47.8, C₁₃ = 46.7, C₂₂ = 96.6, C₂₃ = 33.8, C₃₃ = 122, C₄₄ = −0.4, C₅₅ = 41.8, C₆₆ = 24.9 (atoms relaxed under strains of about 1%, x along a and y in the plane of a and b). By those the crystal would be mechanically unstable. These numbers may be far off, and don't count as results."]}, "run_times": {"this_calculation": ["The learned potential PET-OMat, finite-difference Hessian to precondition DFT's relaxation, 6 runs (24 atoms): 14 to 15 s each on 4 vCPUs, summing to 85 s.", "VASP, vdW-DF-cx relaxation in a fixed cell for the elastic constants, 6 runs (24 atoms, 72 k-points): from 6.3 min (3 steps) to 33 min (16 steps) on 32 vCPUs, summing to 81 min.", "Together these used 43 vCPU-hours."]}}